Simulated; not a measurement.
{"material": "amorphous Sm₀.₉Si₀.₁O₁.₅₅ on 4H-SiC", "family": "amorphous insulators on GaN and silicon carbide", "design": {"channel": "4H-SiC", "host": "Sm", "guest": "Si", "share": 0.1, "nitrogen": 0}, "what": "one periodic stack of amorphous Sm₀.₉Si₀.₁O₁.₅₅ and 4H-SiC(0001), with two interfaces", "formula": "Sm32C120H24O68Si124", "method": "Quenched from the melt with the learned potential PET-MAD, and partly relaxed in r²SCAN (our DFT code) with the channel's inner planes held. The barriers use this stack's line-up, HSE06 edges for the channel, and dielectric-dependent PBE0 edges for the vibrating glass. The channel is two mirrored halves, whose backs are capped with hydrogen and face each other across a gap.", "check_against_measurements": {"summary": "Barriers for holes were compared with 18 photoemission values from three groups, mostly of simple oxides on GaN. A change of insulator within one group's values was 0.63 eV off, against 1.03 eV for predicting no change, but among the metal oxides alone it was hardly better than predicting no change. Barriers for electrons failed the same check (1.6 eV off, no better than no change), and oxynitrides, the interface's own dipole and the other properties are unchecked.", "properties": {"barrier for holes": {"bar": "missed, with an error in a change of 0.63 eV, where 0.5 was allowed and predicting no change gives 1.03", "least_change_taken_as_resolved": "0.65 eV"}}, "failed": {"barrier for electrons": "an error in a change of 1.63 eV, against a bar of 0.50 and 1.60 for predicting no change"}}, "caveats": ["The learned potential treated Sm as Y. DFT has Sm with its 4f shell in the core, so the edges leave out any 4f levels.", "The hybrid's gaps of these glasses can miss those of real films by about 2 eV either way. Silica's is 9.9 eV against a measured 8.9 (Afanas'ev and Stesmans, 2000), and MgO's barriers on GaN are 2.3 eV for holes and 0.1 for electrons, against a measured 1.2 and 2.8 (Supardan and colleagues, 2019)."], "caution": "Some of these results are doubtful; see the notes after them.", "quench_ps": 13.8, "barriers_ev": {"electrons": 0.236, "holes": 2.123}, "r2scan_gap_at_one_k_point_ev": 2.74, "largest_force_left_ev_angstrom": 0.271, "structure_from_learned_potential": {"lattice_angstrom": [[9.228, 5.328, 0.0], [-9.228, 5.328, 0.0], [0.0, 0.0, 44.99]], "sites_fractional": [["Si", 0.0071, 0.507, 0.6108], ["Si", 0.1627, 0.8346, 0.6092], ["Si", 0.0029, 0.0084, 0.6102], ["Si", 0.1719, 0.3395, 0.6097], ["Si", 0.3353, 0.6722, 0.6093], ["Si", 0.3346, 0.1689, 0.6115], ["Si", 0.5044, 0.5029, 0.6106], ["Si", 0.6665, 0.8323, 0.6119], ["Si", 0.5043, 0.0039, 0.6074], ["Si", 0.6698, 0.3357, 0.6045], ["Si", 0.8307, 0.667, 0.6082], ["Si", 0.8357, 0.1698, 0.6086], ["C", 0.1681, 0.6707, 0.5951], ["C", 0.3345, 0.002, 0.5962], ["C", 0.1705, 0.1708, 0.5957], ["C", 0.3383, 0.5052, 0.5957], ["C", 0.5037, 0.8375, 0.5956], ["C", 0.5002, 0.3349, 0.5955], ["C", 0.6662, 0.6683, 0.5951], ["C", 0.8329, 0.0015, 0.5965], ["C", 0.6695, 0.1681, 0.5933], ["C", 0.8385, 0.5036, 0.5948], ["C", 0.998, 0.8372, 0.5954], ["C", 0.0024, 0.3375, 0.5962], ["Si", 0.1666, 0.667, 0.5533], ["Si", 0.3332, 0.0003, 0.5535], ["Si", 0.1675, 0.1673, 0.5537], ["Si", 0.3346, 0.5009, 0.5537], ["Si", 0.5009, 0.8338, 0.5534], ["Si", 0.4988, 0.3335, 0.5532], ["Si", 0.666, 0.6671, 0.5534], ["Si", 0.833, 0.9997, 0.5538], ["Si", 0.6671, 0.1662, 0.552], ["Si", 0.8352, 0.5011, 0.5528], ["Si", 0.9994, 0.8343, 0.5534], ["Si", 0.0006, 0.3343, 0.5536], ["C", 0.1667, 0.5, 0.5393], ["C", 0.3333, 0.8333, 0.5393], ["C", 0.1667, 1.0, 0.5393], ["C", 0.3333, 0.3333, 0.5393], ["C", 0.5, 0.6667, 0.5393], ["C", 0.5, 0.1667, 0.5393], ["C", 0.6667, 0.5, 0.5393], ["C", 0.8333, 0.8333, 0.5393], ["C", 0.6667, 1.0, 0.5393], ["C", 0.8333, 0.3333, 0.5393], ["C", 0.0, 0.6667, 0.5393], ["C", 0.0, 0.1667, 0.5393], ["Si", 0.1667, 0.5, 0.4972], ["Si", 0.3333, 0.8333, 0.4972], ["Si", 0.1667, 1.0, 0.4972], ["Si", 0.3333, 0.3333, 0.4972], ["Si", 0.5, 0.6667, 0.4972], ["Si", 0.5, 0.1667, 0.4972], ["Si", 0.6667, 0.5, 0.4972], ["Si", 0.8333, 0.8333, 0.4972], ["Si", 0.6667, 1.0, 0.4972], ["Si", 0.8333, 0.3333, 0.4972], ["Si", 0.0, 0.6667, 0.4972], ["Si", 0.0, 0.1667, 0.4972], ["C", 0.1667, 0.6667, 0.4832], ["C", 0.3333, 0.0, 0.4832], ["C", 0.1667, 0.1667, 0.4832], ["C", 0.3333, 0.5, 0.4832], ["C", 0.5, 0.8333, 0.4832], ["C", 0.5, 0.3333, 0.4832], ["C", 0.6667, 0.6667, 0.4832], ["C", 0.8333, 0.0, 0.4832], ["C", 0.6667, 0.1667, 0.4832], ["C", 0.8333, 0.5, 0.4832], ["C", 0.0, 0.8333, 0.4832], ["C", 0.0, 0.3333, 0.4832], ["Si", 0.1667, 0.6667, 0.4412], ["Si", 0.3333, 0.0, 0.4412], ["Si", 0.1667, 0.1667, 0.4412], ["Si", 0.3333, 0.5, 0.4412], ["Si", 0.5, 0.8333, 0.4412], ["Si", 0.5, 0.3333, 0.4412], ["Si", 0.6667, 0.6667, 0.4412], ["Si", 0.8333, 0.0, 0.4412], ["Si", 0.6667, 0.1667, 0.4412], ["Si", 0.8333, 0.5, 0.4412], ["Si", 0.0, 0.8333, 0.4412], ["Si", 0.0, 0.3333, 0.4412], ["C", 1.0, 0.5, 0.4274], ["C", 0.1667, 0.8333, 0.4274], ["C", 0.0, 0.0, 0.4274], ["C", 0.1667, 0.3333, 0.4274], ["C", 0.3333, 0.6667, 0.4274], ["C", 0.3333, 0.1667, 0.4274], ["C", 0.5, 0.5, 0.4274], ["C", 0.6667, 0.8333, 0.4274], ["C", 0.5, 1.0, 0.4274], ["C", 0.6667, 0.3333, 0.4274], ["C", 0.8333, 0.6667, 0.4274], ["C", 0.8333, 0.1667, 0.4274], ["Si", 1.0, 0.5, 0.3853], ["Si", 0.1667, 0.8333, 0.3853], ["Si", 0.0, 0.0, 0.3853], ["Si", 0.1667, 0.3333, 0.3853], ["Si", 0.3333, 0.6667, 0.3853], ["Si", 0.3333, 0.1667, 0.3853], ["Si", 0.5, 0.5, 0.3853], ["Si", 0.6667, 0.8333, 0.3853], ["Si", 0.5, 1.0, 0.3853], ["Si", 0.6667, 0.3333, 0.3853], ["Si", 0.8333, 0.6667, 0.3853], ["Si", 0.8333, 0.1667, 0.3853], ["C", 0.1667, 0.6667, 0.3712], ["C", 0.3333, 0.0, 0.3712], ["C", 0.1667, 0.1667, 0.3712], ["C", 0.3333, 0.5, 0.3712], ["C", 0.5, 0.8333, 0.3712], ["C", 0.5, 0.3333, 0.3712], ["C", 0.6667, 0.6667, 0.3712], ["C", 0.8333, 0.0, 0.3712], ["C", 0.6667, 0.1667, 0.3712], ["C", 0.8333, 0.5, 0.3712], ["C", 0.0, 0.8333, 0.3712], ["C", 0.0, 0.3333, 0.3712], ["H", 0.1667, 0.6667, 0.3475], ["H", 0.3333, 0.0, 0.3475], ["H", 0.1667, 0.1667, 0.3475], ["H", 0.3333, 0.5, 0.3475], ["H", 0.5, 0.8333, 0.3475], ["H", 0.5, 0.3333, 0.3475], ["H", 0.6667, 0.6667, 0.3475], ["H", 0.8333, 0.0, 0.3475], ["H", 0.6667, 0.1667, 0.3475], ["H", 0.8333, 0.5, 0.3475], ["H", 0.0, 0.8333, 0.3475], ["H", 0.0, 0.3333, 0.3475], ["Si", 0.0073, 0.5026, 0.0005], ["Si", 0.1667, 0.8376, 0.002], ["Si", 0.9998, 0.0046, 0.998], ["Si", 0.1647, 0.3324, 0.001], ["Si", 0.3355, 0.6638, 0.0001], ["Si", 0.3335, 0.1686, 0.9989], ["Si", 0.5023, 0.498, 0.9993], ["Si", 0.6671, 0.834, 0.9983], ["Si", 0.493, 0.9973, 0.9996], ["Si", 0.6681, 0.3329, 0.9991], ["Si", 0.8397, 0.6682, 0.9986], ["Si", 0.8302, 0.1673, 0.9997], ["C", 0.1715, 0.6703, 0.0143], ["C", 0.3329, 0.003, 0.0146], ["C", 0.1661, 0.1664, 0.0136], ["C", 0.3354, 0.4986, 0.0139], ["C", 0.5005, 0.833, 0.0131], ["C", 0.5021, 0.3337, 0.0135], ["C", 0.6696, 0.6672, 0.0121], ["C", 0.8324, 0.0007, 0.0129], ["C", 0.6629, 0.1645, 0.0134], ["C", 0.8364, 0.5007, 0.0131], ["C", 0.9986, 0.8364, 0.0136], ["C", 0.9982, 0.3322, 0.0144], ["Si", 0.1678, 0.6673, 0.0561], ["Si", 0.3336, 0.001, 0.0562], ["Si", 0.1664, 0.1661, 0.0557], ["Si", 0.334, 0.4997, 0.056], ["Si", 0.5003, 0.8334, 0.0556], ["Si", 0.5003, 0.3334, 0.0556], ["Si", 0.6673, 0.6668, 0.0552], ["Si", 0.8332, 1.0, 0.0554], ["Si", 0.6658, 0.1662, 0.0556], ["Si", 0.8336, 0.5002, 0.0555], ["Si", 0.9992, 0.8341, 0.0558], ["Si", 0.9992, 0.3328, 0.0561], ["C", 0.1667, 0.5, 0.0698], ["C", 0.3333, 0.8333, 0.0698], ["C", 0.1667, 1.0, 0.0698], ["C", 0.3333, 0.3333, 0.0698], ["C", 0.5, 0.6667, 0.0698], ["C", 0.5, 0.1667, 0.0698], ["C", 0.6667, 0.5, 0.0698], ["C", 0.8333, 0.8333, 0.0698], ["C", 0.6667, 1.0, 0.0698], ["C", 0.8333, 0.3333, 0.0698], ["C", 0.0, 0.6667, 0.0698], ["C", 0.0, 0.1667, 0.0698], ["Si", 0.1667, 0.5, 0.1119], ["Si", 0.3333, 0.8333, 0.1119], ["Si", 0.1667, 1.0, 0.1119], ["Si", 0.3333, 0.3333, 0.1119], ["Si", 0.5, 0.6667, 0.1119], ["Si", 0.5, 0.1667, 0.1119], ["Si", 0.6667, 0.5, 0.1119], ["Si", 0.8333, 0.8333, 0.1119], ["Si", 0.6667, 1.0, 0.1119], ["Si", 0.8333, 0.3333, 0.1119], ["Si", 0.0, 0.6667, 0.1119], ["Si", 0.0, 0.1667, 0.1119], ["C", 0.1667, 0.6667, 0.1259], ["C", 0.3333, 0.0, 0.1259], ["C", 0.1667, 0.1667, 0.1259], ["C", 0.3333, 0.5, 0.1259], ["C", 0.5, 0.8333, 0.1259], ["C", 0.5, 0.3333, 0.1259], ["C", 0.6667, 0.6667, 0.1259], ["C", 0.8333, 0.0, 0.1259], ["C", 0.6667, 0.1667, 0.1259], ["C", 0.8333, 0.5, 0.1259], ["C", 0.0, 0.8333, 0.1259], ["C", 0.0, 0.3333, 0.1259], ["Si", 0.1667, 0.6667, 0.1679], ["Si", 0.3333, 0.0, 0.1679], ["Si", 0.1667, 0.1667, 0.1679], ["Si", 0.3333, 0.5, 0.1679], ["Si", 0.5, 0.8333, 0.1679], ["Si", 0.5, 0.3333, 0.1679], ["Si", 0.6667, 0.6667, 0.1679], ["Si", 0.8333, 0.0, 0.1679], ["Si", 0.6667, 0.1667, 0.1679], ["Si", 0.8333, 0.5, 0.1679], ["Si", 0.0, 0.8333, 0.1679], ["Si", 0.0, 0.3333, 0.1679], ["C", 1.0, 0.5, 0.1818], ["C", 0.1667, 0.8333, 0.1818], ["C", 0.0, 0.0, 0.1818], ["C", 0.1667, 0.3333, 0.1818], ["C", 0.3333, 0.6667, 0.1818], ["C", 0.3333, 0.1667, 0.1818], ["C", 0.5, 0.5, 0.1818], ["C", 0.6667, 0.8333, 0.1818], ["C", 0.5, 1.0, 0.1818], ["C", 0.6667, 0.3333, 0.1818], ["C", 0.8333, 0.6667, 0.1818], ["C", 0.8333, 0.1667, 0.1818], ["Si", 1.0, 0.5, 0.2239], ["Si", 0.1667, 0.8333, 0.2239], ["Si", 0.0, 0.0, 0.2239], ["Si", 0.1667, 0.3333, 0.2239], ["Si", 0.3333, 0.6667, 0.2239], ["Si", 0.3333, 0.1667, 0.2239], ["Si", 0.5, 0.5, 0.2239], ["Si", 0.6667, 0.8333, 0.2239], ["Si", 0.5, 1.0, 0.2239], ["Si", 0.6667, 0.3333, 0.2239], ["Si", 0.8333, 0.6667, 0.2239], ["Si", 0.8333, 0.1667, 0.2239], ["C", 0.1667, 0.6667, 0.2379], ["C", 0.3333, 0.0, 0.2379], ["C", 0.1667, 0.1667, 0.2379], ["C", 0.3333, 0.5, 0.2379], ["C", 0.5, 0.8333, 0.2379], ["C", 0.5, 0.3333, 0.2379], ["C", 0.6667, 0.6667, 0.2379], ["C", 0.8333, 0.0, 0.2379], ["C", 0.6667, 0.1667, 0.2379], ["C", 0.8333, 0.5, 0.2379], ["C", 0.0, 0.8333, 0.2379], ["C", 0.0, 0.3333, 0.2379], ["H", 0.1667, 0.6667, 0.2617], ["H", 0.3333, 0.0, 0.2617], ["H", 0.1667, 0.1667, 0.2617], ["H", 0.3333, 0.5, 0.2617], ["H", 0.5, 0.8333, 0.2617], ["H", 0.5, 0.3333, 0.2617], ["H", 0.6667, 0.6667, 0.2617], ["H", 0.8333, 0.0, 0.2617], ["H", 0.6667, 0.1667, 0.2617], ["H", 0.8333, 0.5, 0.2617], ["H", 0.0, 0.8333, 0.2617], ["H", 0.0, 0.3333, 0.2617], ["O", 0.9988, 0.0142, 0.9611], ["O", 0.5046, 0.4962, 0.9619], ["Sm", 0.7831, 0.1941, 0.8698], ["O", 0.5788, 0.1908, 0.7906], ["O", 0.3922, 0.0119, 0.7262], ["O", 0.1642, 0.8471, 0.9659], ["Sm", 0.8555, 0.3898, 0.8018], ["O", 0.4401, 0.8516, 0.9031], ["Sm", 0.328, 0.4727, 0.9337], ["O", 0.0665, 0.4413, 0.7006], ["O", 0.3898, 0.7685, 0.7859], ["O", 0.8084, 0.4116, 0.8506], ["O", 0.8278, 0.1803, 0.8208], ["Sm", 0.3254, 0.9635, 0.6759], ["O", 0.9624, 0.7388, 0.8517], ["O", 0.6221, 0.444, 0.7239], ["O", 0.5286, 0.0349, 0.6454], ["O", 0.9731, 0.9911, 0.8497], ["O", 0.9242, 0.5914, 0.6928], ["O", 0.3389, 0.175, 0.963], ["O", 0.0282, 0.5109, 0.9648], ["O", 0.1233, 0.8001, 0.7553], ["O", 0.6732, 0.3324, 0.9626], ["Sm", 0.8931, 0.6339, 0.7417], ["Sm", 0.6132, 0.0018, 0.7997], ["O", 0.5694, 0.9685, 0.8475], ["O", 0.0246, 0.1303, 0.724], ["O", 0.8639, 0.8139, 0.8988], ["O", 0.6803, 0.4756, 0.911], ["O", 0.2095, 0.7218, 0.694], ["Sm", 0.4144, 0.0192, 0.8715], ["O", 0.148, 0.8359, 0.6452], ["Sm", 0.242, 0.5513, 0.8064], ["Sm", 0.6403, 0.9995, 0.9329], ["O", 0.0659, 0.592, 0.8147], ["O", 0.4717, 0.9827, 0.9631], ["Sm", 0.2079, 0.1583, 0.8692], ["O", 0.0055, 0.0221, 0.6465], ["Si", 0.6762, 0.1821, 0.658], ["Sm", 0.6828, 0.4711, 0.6757], ["O", 0.021, 0.5218, 0.6471], ["O", 0.7082, 0.7327, 0.8489], ["O", 0.8197, 0.6522, 0.6444], ["Sm", 0.3883, 0.2268, 0.8059], ["Sm", 0.1763, 0.2161, 0.6796], ["Sm", 0.1841, 0.0342, 0.7416], ["Sm", 0.2721, 0.7766, 0.9366], ["O", 0.0653, 0.6828, 0.9107], ["Sm", 0.0856, 0.8216, 0.8063], ["O", 0.3875, 0.2612, 0.7529], ["O", 0.2476, 0.0086, 0.9031], ["O", 0.6074, 0.155, 0.9029], ["Si", 0.4641, 0.4246, 0.7364], ["O", 0.1997, 0.282, 0.9059], ["O", 0.8541, 0.6718, 0.9613], ["O", 0.3752, 0.4207, 0.7062], ["O", 0.3349, 0.1638, 0.648], ["Sm", 0.9595, 0.8336, 0.6739], ["O", 0.5456, 0.4496, 0.8187], ["O", 0.1779, 0.347, 0.6453], ["O", 0.5195, 0.5027, 0.6474], ["O", 0.1597, 0.3344, 0.9649], ["O", 0.9559, 0.3752, 0.8991], ["Sm", 0.6588, 0.6613, 0.7968], ["O", 0.818, 0.0607, 0.9018], ["Sm", 0.4676, 0.6546, 0.6759], ["O", 0.822, 0.1652, 0.963], ["O", 0.3388, 0.6842, 0.645], ["Sm", 0.6395, 0.466, 0.8624], ["Sm", 0.4974, 0.2515, 0.9282], ["O", 0.8388, 0.7838, 0.7162], ["Sm", 0.3324, 0.7935, 0.7392], ["O", 0.275, 0.6152, 0.8534], ["Si", 0.0637, 0.5705, 0.6825], ["Sm", 0.995, 0.2063, 0.9304], ["Sm", 0.9648, 0.2953, 0.7373], ["Sm", 0.053, 0.8872, 0.9301], ["O", 0.8398, 0.4086, 0.753], ["O", 0.6647, 0.8326, 0.9613], ["O", 0.5241, 0.7998, 0.7151], ["Sm", 0.497, 0.7469, 0.8682], ["O", 0.2836, 0.0121, 0.8325], ["O", 0.814, 0.1738, 0.6457], ["O", 0.1171, 0.0319, 0.7866], ["O", 0.8534, 0.6629, 0.7881], ["O", 0.2162, 0.2739, 0.8275], ["Si", 0.8778, 0.8246, 0.8623], ["Sm", 0.6846, 0.6695, 0.9319], ["O", 0.6757, 0.3215, 0.6413], ["O", 0.6626, 0.2259, 0.6911], ["Sm", 0.0435, 0.5785, 0.8664], ["O", 0.1627, 0.0044, 0.694], ["O", 0.3372, 0.652, 0.963], ["Sm", 0.7468, 0.9166, 0.7343], ["O", 0.7361, 0.8928, 0.7831], ["O", 0.5011, 0.6046, 0.9019], ["O", 0.7355, 0.1107, 0.747], ["Sm", 0.8721, 0.4763, 0.9326], ["O", 0.0587, 0.355, 0.7825], ["Sm", 0.6046, 0.2203, 0.7411], ["O", 0.6547, 0.8154, 0.6478], ["O", 0.4494, 0.2534, 0.8706], ["O", 0.4977, 0.5496, 0.7604], ["Sm", 0.0081, 0.1387, 0.8069]]}, "structure_after_r2scan": {"lattice_angstrom": [[9.228, 5.328, 0.0], [-9.228, 5.328, 0.0], [0.0, 0.0, 44.99]], "sites_fractional": [["Si", 0.0049, 0.5006, 0.6093], ["Si", 0.159, 0.8294, 0.6084], ["Si", 0.0007, 0.0064, 0.6088], ["Si", 0.1747, 0.3413, 0.6096], ["Si", 0.3339, 0.6775, 0.6076], ["Si", 0.334, 0.1661, 0.6107], ["Si", 0.5037, 0.4997, 0.609], ["Si", 0.6624, 0.827, 0.6117], ["Si", 0.5029, 0.0014, 0.6061], ["Si", 0.6687, 0.3329, 0.6054], ["Si", 0.8292, 0.6617, 0.6078], ["Si", 0.8344, 0.1665, 0.6082], ["C", 0.1641, 0.6669, 0.594], ["C", 0.3318, 0.9979, 0.5958], ["C", 0.17, 0.1706, 0.5955], ["C", 0.3388, 0.5079, 0.5956], ["C", 0.504, 0.8368, 0.5943], ["C", 0.5001, 0.3318, 0.595], ["C", 0.6663, 0.6657, 0.5947], ["C", 0.8301, 0.998, 0.5961], ["C", 0.669, 0.1673, 0.5931], ["C", 0.837, 0.4993, 0.5946], ["C", 0.9959, 0.8347, 0.5953], ["C", 0.0025, 0.3331, 0.5958], ["Si", 0.1659, 0.6664, 0.5527], ["Si", 0.3325, 0.9994, 0.5534], ["Si", 0.1674, 0.1675, 0.5536], ["Si", 0.3347, 0.5017, 0.5535], ["Si", 0.5013, 0.8337, 0.5528], ["Si", 0.4993, 0.333, 0.553], ["Si", 0.6663, 0.6669, 0.5532], ["Si", 0.8321, 0.9989, 0.5537], ["Si", 0.6672, 0.1664, 0.552], ["Si", 0.8345, 0.5001, 0.5528], ["Si", 0.9989, 0.8336, 0.5532], ["Si", 0.0006, 0.3331, 0.5534], ["C", 0.1667, 0.5, 0.5393], ["C", 0.3333, 0.8333, 0.5393], ["C", 0.1667, 1.0, 0.5393], ["C", 0.3333, 0.3333, 0.5393], ["C", 0.5, 0.6667, 0.5393], ["C", 0.5, 0.1667, 0.5393], ["C", 0.6667, 0.5, 0.5393], ["C", 0.8333, 0.8333, 0.5393], ["C", 0.6667, 1.0, 0.5393], ["C", 0.8333, 0.3333, 0.5393], ["C", 0.0, 0.6667, 0.5393], ["C", 0.0, 0.1667, 0.5393], ["Si", 0.1667, 0.5, 0.4972], ["Si", 0.3333, 0.8333, 0.4972], ["Si", 0.1667, 1.0, 0.4972], ["Si", 0.3333, 0.3333, 0.4972], ["Si", 0.5, 0.6667, 0.4972], ["Si", 0.5, 0.1667, 0.4972], ["Si", 0.6667, 0.5, 0.4972], ["Si", 0.8333, 0.8333, 0.4972], ["Si", 0.6667, 1.0, 0.4972], ["Si", 0.8333, 0.3333, 0.4972], ["Si", 0.0, 0.6667, 0.4972], ["Si", 0.0, 0.1667, 0.4972], ["C", 0.1667, 0.6667, 0.4832], ["C", 0.3333, 0.0, 0.4832], ["C", 0.1667, 0.1667, 0.4832], ["C", 0.3333, 0.5, 0.4832], ["C", 0.5, 0.8333, 0.4832], ["C", 0.5, 0.3333, 0.4832], ["C", 0.6667, 0.6667, 0.4832], ["C", 0.8333, 0.0, 0.4832], ["C", 0.6667, 0.1667, 0.4832], ["C", 0.8333, 0.5, 0.4832], ["C", 0.0, 0.8333, 0.4832], ["C", 0.0, 0.3333, 0.4832], ["Si", 0.1667, 0.6667, 0.4412], ["Si", 0.3333, 0.0, 0.4412], ["Si", 0.1667, 0.1667, 0.4412], ["Si", 0.3333, 0.5, 0.4412], ["Si", 0.5, 0.8333, 0.4412], ["Si", 0.5, 0.3333, 0.4412], ["Si", 0.6667, 0.6667, 0.4412], ["Si", 0.8333, 0.0, 0.4412], ["Si", 0.6667, 0.1667, 0.4412], ["Si", 0.8333, 0.5, 0.4412], ["Si", 0.0, 0.8333, 0.4412], ["Si", 0.0, 0.3333, 0.4412], ["C", 1.0, 0.5, 0.4274], ["C", 0.1667, 0.8333, 0.4274], ["C", 0.0, 0.0, 0.4274], ["C", 0.1667, 0.3333, 0.4274], ["C", 0.3333, 0.6667, 0.4274], ["C", 0.3333, 0.1667, 0.4274], ["C", 0.5, 0.5, 0.4274], ["C", 0.6667, 0.8333, 0.4274], ["C", 0.5, 1.0, 0.4274], ["C", 0.6667, 0.3333, 0.4274], ["C", 0.8333, 0.6667, 0.4274], ["C", 0.8333, 0.1667, 0.4274], ["Si", 1.0, 0.5, 0.3853], ["Si", 0.1667, 0.8333, 0.3853], ["Si", 0.0, 0.0, 0.3853], ["Si", 0.1667, 0.3333, 0.3853], ["Si", 0.3333, 0.6667, 0.3853], ["Si", 0.3333, 0.1667, 0.3853], ["Si", 0.5, 0.5, 0.3853], ["Si", 0.6667, 0.8333, 0.3853], ["Si", 0.5, 1.0, 0.3853], ["Si", 0.6667, 0.3333, 0.3853], ["Si", 0.8333, 0.6667, 0.3853], ["Si", 0.8333, 0.1667, 0.3853], ["C", 0.1667, 0.6667, 0.3712], ["C", 0.3333, 0.0, 0.3712], ["C", 0.1667, 0.1667, 0.3712], ["C", 0.3333, 0.5, 0.3712], ["C", 0.5, 0.8333, 0.3712], ["C", 0.5, 0.3333, 0.3712], ["C", 0.6667, 0.6667, 0.3712], ["C", 0.8333, 0.0, 0.3712], ["C", 0.6667, 0.1667, 0.3712], ["C", 0.8333, 0.5, 0.3712], ["C", 0.0, 0.8333, 0.3712], ["C", 0.0, 0.3333, 0.3712], ["H", 0.1667, 0.6667, 0.3475], ["H", 0.3333, 0.0, 0.3475], ["H", 0.1667, 0.1667, 0.3475], ["H", 0.3333, 0.5, 0.3475], ["H", 0.5, 0.8333, 0.3475], ["H", 0.5, 0.3333, 0.3475], ["H", 0.6667, 0.6667, 0.3475], ["H", 0.8333, 0.0, 0.3475], ["H", 0.6667, 0.1667, 0.3475], ["H", 0.8333, 0.5, 0.3475], ["H", 0.0, 0.8333, 0.3475], ["H", 0.0, 0.3333, 0.3475], ["Si", 0.0073, 0.5025, 0.0008], ["Si", 0.1667, 0.8362, 0.0026], ["Si", 0.9975, 0.0007, 0.0001], ["Si", 0.1621, 0.3301, 0.0014], ["Si", 0.3369, 0.6629, 0.0008], ["Si", 0.3271, 0.1648, 0.0008], ["Si", 0.4967, 0.4935, 0.0002], ["Si", 0.6675, 0.8283, 0.9992], ["Si", 0.4943, 0.0004, 0.9999], ["Si", 0.6631, 0.3299, 0.0011], ["Si", 0.8382, 0.6643, 0.9997], ["Si", 0.8272, 0.1668, 0.9997], ["C", 0.1715, 0.6693, 0.0145], ["C", 0.332, 0.001, 0.0152], ["C", 0.1624, 0.1648, 0.0149], ["C", 0.3323, 0.4962, 0.0146], ["C", 0.5016, 0.8336, 0.0129], ["C", 0.4974, 0.3306, 0.0146], ["C", 0.6671, 0.662, 0.013], ["C", 0.8302, 0.9993, 0.0132], ["C", 0.6623, 0.1638, 0.0144], ["C", 0.8351, 0.4977, 0.0136], ["C", 0.998, 0.8336, 0.0144], ["C", 0.9965, 0.3314, 0.0144], ["Si", 0.1679, 0.6671, 0.0563], ["Si", 0.3336, 0.0006, 0.0565], ["Si", 0.1657, 0.1661, 0.0562], ["Si", 0.3332, 0.4991, 0.0562], ["Si", 0.5005, 0.8338, 0.0555], ["Si", 0.4993, 0.3328, 0.0561], ["Si", 0.6668, 0.6656, 0.0555], ["Si", 0.8326, 1.0, 0.0555], ["Si", 0.6657, 0.1658, 0.0561], ["Si", 0.8336, 0.4995, 0.0558], ["Si", 0.9992, 0.8335, 0.0562], ["Si", 0.9988, 0.3325, 0.0561], ["C", 0.1667, 0.5, 0.0698], ["C", 0.3333, 0.8333, 0.0698], ["C", 0.1667, 1.0, 0.0698], ["C", 0.3333, 0.3333, 0.0698], ["C", 0.5, 0.6667, 0.0698], ["C", 0.5, 0.1667, 0.0698], ["C", 0.6667, 0.5, 0.0698], ["C", 0.8333, 0.8333, 0.0698], ["C", 0.6667, 1.0, 0.0698], ["C", 0.8333, 0.3333, 0.0698], ["C", 0.0, 0.6667, 0.0698], ["C", 0.0, 0.1667, 0.0698], ["Si", 0.1667, 0.5, 0.1119], ["Si", 0.3333, 0.8333, 0.1119], ["Si", 0.1667, 1.0, 0.1119], ["Si", 0.3333, 0.3333, 0.1119], ["Si", 0.5, 0.6667, 0.1119], ["Si", 0.5, 0.1667, 0.1119], ["Si", 0.6667, 0.5, 0.1119], ["Si", 0.8333, 0.8333, 0.1119], ["Si", 0.6667, 1.0, 0.1119], ["Si", 0.8333, 0.3333, 0.1119], ["Si", 0.0, 0.6667, 0.1119], ["Si", 0.0, 0.1667, 0.1119], ["C", 0.1667, 0.6667, 0.1259], ["C", 0.3333, 0.0, 0.1259], ["C", 0.1667, 0.1667, 0.1259], ["C", 0.3333, 0.5, 0.1259], ["C", 0.5, 0.8333, 0.1259], ["C", 0.5, 0.3333, 0.1259], ["C", 0.6667, 0.6667, 0.1259], ["C", 0.8333, 0.0, 0.1259], ["C", 0.6667, 0.1667, 0.1259], ["C", 0.8333, 0.5, 0.1259], ["C", 0.0, 0.8333, 0.1259], ["C", 0.0, 0.3333, 0.1259], ["Si", 0.1667, 0.6667, 0.1679], ["Si", 0.3333, 0.0, 0.1679], ["Si", 0.1667, 0.1667, 0.1679], ["Si", 0.3333, 0.5, 0.1679], ["Si", 0.5, 0.8333, 0.1679], ["Si", 0.5, 0.3333, 0.1679], ["Si", 0.6667, 0.6667, 0.1679], ["Si", 0.8333, 0.0, 0.1679], ["Si", 0.6667, 0.1667, 0.1679], ["Si", 0.8333, 0.5, 0.1679], ["Si", 0.0, 0.8333, 0.1679], ["Si", 0.0, 0.3333, 0.1679], ["C", 1.0, 0.5, 0.1818], ["C", 0.1667, 0.8333, 0.1818], ["C", 0.0, 0.0, 0.1818], ["C", 0.1667, 0.3333, 0.1818], ["C", 0.3333, 0.6667, 0.1818], ["C", 0.3333, 0.1667, 0.1818], ["C", 0.5, 0.5, 0.1818], ["C", 0.6667, 0.8333, 0.1818], ["C", 0.5, 1.0, 0.1818], ["C", 0.6667, 0.3333, 0.1818], ["C", 0.8333, 0.6667, 0.1818], ["C", 0.8333, 0.1667, 0.1818], ["Si", 1.0, 0.5, 0.2239], ["Si", 0.1667, 0.8333, 0.2239], ["Si", 0.0, 0.0, 0.2239], ["Si", 0.1667, 0.3333, 0.2239], ["Si", 0.3333, 0.6667, 0.2239], ["Si", 0.3333, 0.1667, 0.2239], ["Si", 0.5, 0.5, 0.2239], ["Si", 0.6667, 0.8333, 0.2239], ["Si", 0.5, 1.0, 0.2239], ["Si", 0.6667, 0.3333, 0.2239], ["Si", 0.8333, 0.6667, 0.2239], ["Si", 0.8333, 0.1667, 0.2239], ["C", 0.1667, 0.6667, 0.2379], ["C", 0.3333, 0.0, 0.2379], ["C", 0.1667, 0.1667, 0.2379], ["C", 0.3333, 0.5, 0.2379], ["C", 0.5, 0.8333, 0.2379], ["C", 0.5, 0.3333, 0.2379], ["C", 0.6667, 0.6667, 0.2379], ["C", 0.8333, 0.0, 0.2379], ["C", 0.6667, 0.1667, 0.2379], ["C", 0.8333, 0.5, 0.2379], ["C", 0.0, 0.8333, 0.2379], ["C", 0.0, 0.3333, 0.2379], ["H", 0.1667, 0.6667, 0.2617], ["H", 0.3333, 0.0, 0.2617], ["H", 0.1667, 0.1667, 0.2617], ["H", 0.3333, 0.5, 0.2617], ["H", 0.5, 0.8333, 0.2617], ["H", 0.5, 0.3333, 0.2617], ["H", 0.6667, 0.6667, 0.2617], ["H", 0.8333, 0.0, 0.2617], ["H", 0.6667, 0.1667, 0.2617], ["H", 0.8333, 0.5, 0.2617], ["H", 0.0, 0.8333, 0.2617], ["H", 0.0, 0.3333, 0.2617], ["O", 0.9919, 0.0022, 0.9634], ["O", 0.4906, 0.4847, 0.9632], ["Sm", 0.7629, 0.1414, 0.8686], ["O", 0.5612, 0.1549, 0.791], ["O", 0.3691, 0.9407, 0.7294], ["O", 0.1665, 0.8453, 0.9664], ["Sm", 0.837, 0.346, 0.8003], ["O", 0.4061, 0.7813, 0.9026], ["Sm", 0.3192, 0.462, 0.9315], ["O", 0.0509, 0.3777, 0.6957], ["O", 0.4069, 0.7126, 0.788], ["O", 0.7842, 0.3654, 0.8502], ["O", 0.8088, 0.1321, 0.8193], ["Sm", 0.3228, 0.8965, 0.675], ["O", 0.9563, 0.701, 0.8513], ["O", 0.6013, 0.4048, 0.729], ["O", 0.5255, 0.0259, 0.6437], ["O", 0.9653, 0.9552, 0.8497], ["O", 0.9075, 0.5302, 0.6929], ["O", 0.3153, 0.1631, 0.9652], ["O", 0.0344, 0.5187, 0.9649], ["O", 0.0942, 0.7332, 0.754], ["O", 0.6565, 0.3246, 0.965], ["Sm", 0.8596, 0.5715, 0.7406], ["Sm", 0.5931, 0.9544, 0.7976], ["O", 0.5605, 0.92, 0.8475], ["O", 0.9686, 0.0367, 0.718], ["O", 0.8506, 0.7747, 0.8971], ["O", 0.6586, 0.4225, 0.9105], ["O", 0.1958, 0.6551, 0.6938], ["Sm", 0.3896, 0.9571, 0.8701], ["O", 0.1367, 0.8183, 0.6443], ["Sm", 0.2411, 0.4599, 0.8081], ["Sm", 0.6044, 0.9398, 0.9321], ["O", 0.0578, 0.5337, 0.8128], ["O", 0.4805, 0.0036, 0.9632], ["Sm", 0.1924, 0.1312, 0.8689], ["O", 0.0018, 0.0203, 0.6452], ["Si", 0.6708, 0.1703, 0.6571], ["Sm", 0.6651, 0.4697, 0.6777], ["O", 0.0204, 0.5012, 0.6453], ["O", 0.7114, 0.7009, 0.8456], ["O", 0.8164, 0.6398, 0.6438], ["Sm", 0.35, 0.1504, 0.8057], ["Sm", 0.1791, 0.1963, 0.6766], ["Sm", 0.1693, 0.9704, 0.7396], ["Sm", 0.225, 0.7242, 0.9368], ["O", 0.0263, 0.6351, 0.91], ["Sm", 0.0659, 0.7526, 0.8055], ["O", 0.3592, 0.202, 0.7496], ["O", 0.2424, 0.9825, 0.904], ["O", 0.5817, 0.1043, 0.9009], ["Si", 0.4355, 0.3717, 0.7371], ["O", 0.1973, 0.2484, 0.908], ["O", 0.8568, 0.6644, 0.9629], ["O", 0.3697, 0.3859, 0.7053], ["O", 0.3347, 0.1636, 0.6468], ["Sm", 0.9505, 0.8282, 0.6727], ["O", 0.4636, 0.4838, 0.8288], ["O", 0.1987, 0.3622, 0.6453], ["O", 0.5128, 0.4917, 0.6455], ["O", 0.1535, 0.3289, 0.9653], ["O", 0.9458, 0.3287, 0.8992], ["Sm", 0.6265, 0.6209, 0.795], ["O", 0.7993, 0.0122, 0.9038], ["Sm", 0.4202, 0.6088, 0.6722], ["O", 0.8151, 0.1708, 0.9629], ["O", 0.3362, 0.7118, 0.643], ["Sm", 0.6131, 0.4334, 0.8624], ["Sm", 0.4728, 0.1958, 0.932], ["O", 0.7793, 0.6943, 0.7092], ["Sm", 0.3069, 0.7154, 0.7421], ["O", 0.2415, 0.5429, 0.8558], ["Si", 0.0441, 0.514, 0.6811], ["Sm", 0.9818, 0.1728, 0.9319], ["Sm", 0.9366, 0.2332, 0.7333], ["Sm", 0.0365, 0.8719, 0.9313], ["O", 0.8207, 0.3509, 0.7498], ["O", 0.6695, 0.8136, 0.9626], ["O", 0.4926, 0.7436, 0.7135], ["Sm", 0.4777, 0.6797, 0.862], ["O", 0.271, 0.9338, 0.8276], ["O", 0.8119, 0.1673, 0.6451], ["O", 0.1135, 0.9804, 0.7868], ["O", 0.8053, 0.5697, 0.79], ["O", 0.1877, 0.226, 0.8244], ["Si", 0.8719, 0.7872, 0.8611], ["Sm", 0.6779, 0.6319, 0.9322], ["O", 0.6728, 0.3148, 0.6426], ["O", 0.6489, 0.1832, 0.6914], ["Sm", 0.0235, 0.5257, 0.8659], ["O", 0.173, 0.9755, 0.6913], ["O", 0.3469, 0.6522, 0.9641], ["Sm", 0.7249, 0.8635, 0.7297], ["O", 0.748, 0.858, 0.7807], ["O", 0.5019, 0.5503, 0.8975], ["O", 0.7036, 0.0512, 0.7478], ["Sm", 0.8514, 0.4196, 0.9334], ["O", 0.0424, 0.2892, 0.7777], ["Sm", 0.5771, 0.1702, 0.7397], ["O", 0.6414, 0.8012, 0.6474], ["O", 0.4253, 0.2021, 0.8568], ["O", 0.4331, 0.4713, 0.7637], ["Sm", 0.9715, 0.0695, 0.8024]]}, "definitions": "The barrier for holes is the channel's valence edge less the insulator's, and that for electrons is the insulator's conduction edge less the channel's. By our own rule, the glass's valence edge passes over one filled level for every 20 anions, which in oxides usually puts it 0.2 to 0.7 eV under the highest, and with nitrogen can put it further. Its conduction edge passes over up to as many empty levels that are spread over fewer than ten atoms.", "notes_on_the_results": {"known_limit": "Against 12 measured cases on GaN and SiC, ten of this method's conduction edges were within about 0.8 eV, as often high as low. MgO's was about 3 eV too low, and that of an oxide of Al and Ti 1.5 eV too high. So a change in the barrier for electrons between insulators was no better than predicting none. Where our DFT code holds a lanthanide's 4f shell in the core, it uses pslibrary's PAW files with an added f projector. That projector was set by agreement with VASP, so a repeat in VASP isn't wholly independent. "}, "run_times": ["r²SCAN and HSE06 on the channel's crystal in our DFT code (8 atoms): 8 s on 16 vCPUs (Intel Xeon).", "melt, quench and vibrations of the glass with PET-MAD, 6 runs (97 atoms): 747 to 2,359 s each on 4 vCPUs (AMD EPYC, Intel Xeon).", "r²SCAN relaxation of the glass in our DFT code, 6 runs (97 atoms): 131 to 551 s each on 16 vCPUs (AMD EPYC, Intel Xeon).", "levels of the glass in our DFT code, once with HSE06 and twice with dielectric-dependent PBE0, 6 runs (97 atoms): 190 to 382 s each on 16 vCPUs (AMD EPYC).", "melt and quench of the insulator on the channel with PET-MAD, 10 runs (272 atoms): 1,001 to 2,821 s each on 16 vCPUs (AMD EPYC).", "r²SCAN relaxation of the stack in our DFT code, 10 runs (368 atoms): 219 to 696 s each on 16 vCPUs (AMD EPYC, Intel Xeon)."]}